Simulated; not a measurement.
{"formula": "Cd4Te3Se", "space_group": "Pmm2", "property": "point defect", "of": {"defect": "N on Te's site", "site": ["Te", "2g", 0, 0.2581, 0.7595]}, "method": {"name": "r²SCAN+rVV10 supercell at one k-point, searched from several starting structures in PBEsol, corrected for its size, and set against HSE06's band edges", "program": "VASP 6.6.1, with our DFT code for the band edges and the permittivity, and pydefect 0.10.1 for the correction", "known_error": "Twenty-four acceptors' levels were 0.26 eV from measured ones on average, and mostly too deep; formation energies were 0.5 eV off for Schottky and Frenkel pairs, nearly all in halides, and a like calculation of neutral oxygen vacancies was 0.8 eV off."}, "notes": ["N₂ is taken as no richer than at 1000 K and 1 bar, and all else is at 0 K.", "Only the nearest neighbours are listed, so longer bonds may be left out.", "The remaining notes are on the crystal's structure and ground state.", "Without spin–orbit coupling, a narrow gap in r²SCAN+rVV10 of a compound of Sb, Te, Hg or Tl can be too wide as well as too narrow.", "With spin–orbit coupling a gap in r²SCAN+rVV10 is usually too narrow, so it needn't be nearer the real one than the gap without."], "caution": "Some of these results are doubtful; see the notes after them.", "structure": {"cell": {"a": 4.538, "b": 9.084, "c": 6.394}, "sites": [["Cd", "1a", 0, 0, 0], ["Cd", "1b", 0, 0.5, 0.0353], ["Cd", "2h", 0.5, 0.2618, 0.5], ["Te", "1c", 0.5, 0, 0.2603], ["Te", "2g", 0, 0.2581, 0.7595], ["Se", "1d", 0.5, 0.5, 0.2581]], "relaxed_in": "r²SCAN+rVV10", "starting_structure": "a calculated one from the Materials Project"}, "values": {"host_band_gap_eV": 1.39, "stable_charges": [0, -1], "transition_levels": [{"charges": "0/-1", "above_valence_band_eV": 0.04, "below_conduction_band_eV": 1.35, "kind": "shallow acceptor"}], "formation_energy_with_fermi_level_at_valence_band_top_eV": {"+1": 4.28, "0": 3.51, "-1": 3.55}, "formation_energy_with_fermi_level_in_mid_gap_eV": 2.85, "growth_for_these_energies": {"favours_the_defect": "most", "chemical_potentials_from_elements_at_0_K_eV": {"N": -1.03, "Te": -1.03}, "in_equilibrium_with": ["the phases into which the crystal would decompose, in its place", "elemental Cd", "N₂ gas at 1000 K and 1 bar", "solid CdTe from the Materials Project"]}}, "ground_state": {"method": "r²SCAN+rVV10", "program": "our DFT code", "energy_above_hull_meV_per_atom": 8, "magnetic_order": "none"}, "notes_on_the_results": {"notes": ["Charges from +1 to −1 were calculated, in a supercell of 48 atoms whose images lie 11.1 Å apart. There, at one mean-value k-point, away from Γ, VASP relaxed ten defect structures with PBEsol, and then, with r²SCAN+rVV10, the best at each charge that the defect held. A relaxation stops, often at its first step in the second functional, once it is predicted to gain under 4 meV more in the first or 8 meV in the second, and that gain is counted. One that runs out of steps may have up to 50 meV left. The size correction (after Kumagai and Oba) uses a static permittivity of 10.4 to 10.5 by axis. Of two sites it is on the one that is lowest at a charge of −1, by 0.08 eV in PBEsol. Its other charges were started only there, and on another site its levels may differ.", "Aligned by the mean electrostatic potential, HSE06's valence-band top lies 0.22 eV below r²SCAN+rVV10's, and its conduction-band bottom 0.20 eV above r²SCAN+rVV10's, whose gap is 0.97 eV with the supercell's settings. These values leave out spin–orbit coupling, which narrows the ground state's gap by 0.21 eV. Unless it is said below, a deep level stays put while those edges move, so its depth changes by that edge's shift.", "The level (0/−1) is shallow: no deeper state of its hole was found by a search that began in PBEsol, and a hydrogen-like model with a calculated band mass of 0.33 free-electron masses binds it by roughly 0.041 eV. No positive state was found to be stable in the gap (though the crossing (+1/−1) lies only 0.37 eV inside the valence band).", "At a charge of −1, it has 4 Cd at 2.20 Å, where Te had 4 Cd at 2.81 Å.", "At a charge of +1 it or the atoms near it can rearrange, but the best such structure that was found misses being stable by 0.78 eV where it comes nearest: it has 4 Cd at 2.17 Å, where Te had 4 Cd at 2.81 Å, and lies 0.3 Å off the site, and 2 Se atoms have moved 1.2 Å towards the defect's site, and two Se have formed a bond of 2.43 Å.", "These energies put the crystal 8 meV per atom above its competing phases of other formulas, which is within the functional's error, so it is taken as level with them, which narrows the chemical potentials' range or fixes them."]}, "run_times": {"this_property": ["Our DFT code, r²SCAN single point, 2 runs (8 atoms): 12 s (36 k-points) and 19 s (140 k-points) on 4 vCPUs.", "Our DFT code, r²SCAN single point with band energies, 3 runs (8 atoms): from 8 s (36 k-points, bands at 4 k-points) to 22 s (36 k-points, bands at 78 k-points) on 4 vCPUs, summing to 50 s.", "Our DFT code, HSE06 single point with band energies (8 atoms, 72 k-points, bands at 1 k-point): 98 s on 16 vCPUs (AMD EPYC).", "Our DFT code, r²SCAN DFPT Γ-point phonons, permittivity and Born charges with their ground state (8 atoms, 96 k-points, 350-point k-mesh for the density and further k-points of its own for the field's response): 18 min on 4 vCPUs (Intel Xeon 6975P-C).", "pydefect, finite-size charge corrections, 10 runs: 2 to 3 s each on 4 vCPUs (AMD EPYC), summing to 21 s.", "Its runs, timed or not, include those on the perfect crystal, and any on an element, but not those behind its hull of competing phases."]}}